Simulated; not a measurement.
{"formula": "Ag3AsO4", "space_group": "R3c", "property": "electric field gradients and quadrupole couplings", "method": {"name": "r²SCAN", "program": "dft", "known_error": "In our tests on 74 crystals, 83 quadrupole couplings of various elements lay typically 10% from the measured ones, and within 25% four times in five, though small ones can be far off."}, "notes": ["The gradients are for atoms at rest. Vzz is the tensor's principal value of largest size. A coupling is the size of eQVzz/h, for the isotope's tabulated quadrupole moment Q (Stone, IAEA, INDC(NDS)-0833, 2021). A site's number counts its element's sites in the structure's order.", "The remaining notes are on the crystal's structure and ground state.", "r²SCAN puts Cu's and Ag's filled d levels too high, so such a compound's gap is typically 0.8 to 1.5 eV too narrow, and can close."], "caution": "The crystal's structure or ground state is in some doubt; see the notes after the results.", "values": {"sites": {"Ag": {"Vzz_1e21_V_per_m2": 13.5, "asymmetry": 0.58}, "As": {"Vzz_1e21_V_per_m2": -1.95, "asymmetry": 0.0, "Vzz_axis": "along c (towards a neighbouring O)", "isotope": "75As", "quadrupole_coupling_size_MHz": 14.6, "highest_NQR_line_MHz": 7.32}, "O1": {"Vzz_1e21_V_per_m2": 12.3, "asymmetry": 0.0, "isotope": "17O", "quadrupole_coupling_size_MHz": 7.6, "highest_NQR_line_MHz": 2.28}, "O2": {"Vzz_1e21_V_per_m2": 11.2, "asymmetry": 0.26, "isotope": "17O", "quadrupole_coupling_size_MHz": 6.92, "highest_NQR_line_MHz": 2.05}}}, "structure": {"cell": {"a": 8.695, "c": 10.609}, "sites": [["Ag", "18b", 0.0305, 0.2667, 0], ["As", "6a", 0, 0, 0.237], ["O", "6a", 0, 0, 0.396], ["O", "18b", 0.2123, 0.0951, 0.1814]], "relaxed_in": "r²SCAN", "starting_structure": "a calculated one from the Alexandria database"}, "ground_state": {"method": "r²SCAN", "program": "dft", "energy_above_hull_meV_per_atom": 7, "magnetic_order": "none"}, "notes_on_the_results": {"notes": ["By Löwdin's projections, As's p orbital along the axis of Vzz holds 0.68 electrons, and the two across it 0.69 each on average. These counts move charge from anions to cations, so they compare only between sites with like neighbours, and to about 0.03 electron. In our tests an imbalance of under 0.2 electron followed the gradient poorly.", "The remaining notes are on the crystal's structure and ground state.", "The crystal lies 7 meV per atom above another structure of this formula, one built by analogy with a form of Ag₃VO₄, in space group C2/c."]}, "run_times": {"this_property": ["r²SCAN single point with electric field gradients (16 atoms, 196 k-points): 23 s on 4 vCPUs (AMD EPYC).", "r²SCAN single point (16 atoms, 196 k-points): 29 s on 4 vCPUs (AMD EPYC).", "Together these used 3.5 vCPU-minutes."]}}